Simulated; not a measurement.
{"formula": "Sc5MnRh6", "space_group": "Immm", "property": "Bader charges", "method": {"name": "r²SCAN, with Bader's analysis of the density", "program": "our DFT code", "known_error": "In our tests on over 100 crystals, our DFT code's and VASP's mean charges of an element differed by 0.01 e in the median, and by about 0.3 e at most, in perchlorates, where our DFT code's match a calculation with all the electrons."}, "notes": ["Sites are numbered by element in the order of the structure's list, and are given only where an element's atoms differ by 0.05 e or more.", "A Bader charge is not an oxidation state: in a salt it's usually smaller, and in an alloy it also counts how the atoms share the space.", "Our own script averages the atoms' charges, and gives any maximum of the density on a bond between two like atoms of a non-metal or metalloid to those atoms.", "Electrons between the atoms, as in an electride, count as an atom's unless the density has a maximum there.", "The remaining notes are on the crystal's structure and ground state.", "r²SCAN can give a metal moments that are too large, or that the real one lacks, and can choose the wrong order."], "structure": {"cell": {"a": 4.491, "b": 6.387, "c": 13.469}, "sites": [["Sc", "2a", 0, 0, 0], ["Sc", "4i", 0, 0, 0.3405], ["Sc", "4j", 0.5, 0, 0.1689], ["Mn", "2d", 0.5, 0, 0.5], ["Rh", "4h", 0, 0.2526, 0.5], ["Rh", "8l", 0, 0.25, 0.1663]], "relaxed_in": "r²SCAN", "starting_structure": "a calculated one from the Alexandria database"}, "values": {"mean_charges_e": {"Sc": 1.57, "Mn": 0.67, "Rh": -1.42}, "charges_of_unlike_sites_e": {"Rh1": -1.38, "Rh2": -1.45}, "mean_basin_volumes_Å3": {"Sc": 9.9, "Mn": 12.3, "Rh": 21.9}}, "ground_state": {"method": "r²SCAN", "program": "our DFT code", "energy_above_hull_meV_per_atom": 3, "magnetic_order": "ferromagnetic"}, "run_times": {"this_property": ["Our DFT code, r²SCAN single point with Bader charges (12 atoms, 480 k-points, spin-polarised): 39 s on 16 vCPUs (AMD EPYC)."]}}